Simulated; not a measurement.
{"formula": "Au3Sn4", "space_group": "C2/m", "property": "Mössbauer parameters", "of": {"nucleus": "119Sn"}, "method": {"name": "r²SCAN", "program": "dft", "known_error": "In our tests its isomer shifts missed 27 measured ones by 0.12 mm/s on average, and its splittings were typically a quarter off, and too large for tin(II)."}, "notes": ["The parameters are for atoms at rest. Velocities are for the γ ray of 23.87 keV. The splitting has the sign of eQVzz, for the excited level's tabulated quadrupole moment Q of −132 mb (Stone, IAEA, INDC(NDS)-0833, 2021). A site's number counts its element's sites in the structure's order.", "The isomer shift is against CaSnO₃ or SnO₂, from the density at the nucleus by a straight line that is fitted to the measured shifts of 27 sites. How well it ranks similar crystals hasn't been tested.", "Spin–orbit coupling is left out, which can move the gradients at and beside Au and Sn. In our tests it moved some heavy elements' by next to nothing, and Bi's in Bi₂Se₃ by over half."], "structure": {"cell": {"a": 7.883, "b": 4.553, "c": 9.738, "beta": 106.13}, "sites": [["Au", "2a", 0, 0, 0], ["Au", "4i", 0.0986, 0, 0.301], ["Sn", "4i", 0.2031, 0, 0.6064], ["Sn", "4i", 0.3783, 0, 0.1345]], "relaxed_in": "r²SCAN", "starting_structure": "a calculated one from the Alexandria database"}, "values": {"sites": {"Sn1": {"isomer_shift_mm_per_s": 2.39, "quadrupole_splitting_mm_per_s": -0.36, "Vzz_1e21_V_per_m2": 4.31, "asymmetry": 0.11, "Vzz_axis": "towards a neighbouring Au"}, "Sn2": {"isomer_shift_mm_per_s": 2.65, "quadrupole_splitting_mm_per_s": -0.33, "Vzz_1e21_V_per_m2": 3.92, "asymmetry": 0.01, "Vzz_axis": "at 71° to its shortest bond (to Au)"}}, "mean_isomer_shift_mm_per_s": 2.52}, "ground_state": {"method": "r²SCAN", "program": "dft", "energy_above_hull_meV_per_atom": 23, "magnetic_order": "none"}, "notes_on_the_results": {"notes": ["By Löwdin's projections, Sn1's valence shell holds 1.64 s and 2.55 p electrons, of which the p orbital along the axis of Vzz holds 0.82 electrons, and the two across it 0.87 each on average; Sn2's valence shell holds 1.74 s and 2.57 p electrons, of which the p orbital along the axis of Vzz holds 0.79 electrons, and the two across it 0.89 each on average. These counts move charge from anions to cations, so they compare only between sites with like neighbours, and to about 0.03 electron. In our tests an imbalance of under 0.2 electron followed the gradient poorly. In a few test crystals an s electron was worth about +3.6 mm/s of shift, and a p electron −0.4.", "The remaining notes are on the crystal's structure and ground state.", "The crystal's structure is within 0.1 Å of space group R-3m."]}, "run_times": {"this_property": ["r²SCAN single point with electric field gradients, 2 runs (7 atoms): 13 s (1,152 k-points) and 23 s (2,592 k-points) on 16 vCPUs (AMD EPYC).", "r²SCAN single point (7 atoms, 540 k-points): 12 s on 16 vCPUs (AMD EPYC).", "Together these used 13 vCPU-minutes."]}}